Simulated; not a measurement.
{"formula": "Ba2Sr6Ca3", "space_group": "R-3m", "property": "magnetic moments under pressure", "method": {"name": "r²SCAN, from cells of slightly less and more volume with the shape and atoms relaxed, at 0 K", "program": "dft", "known_error": "In our tests of r²SCAN on three strongly magnetic metals, the net moment's fall with pressure was within 12% of the measured one in two of them, but three times too small in YFe₂, and in 29 crystals whose d ln m/d ln V was 1 or more, another meta-GGA found no magnetic order in half, and typically differed by a factor of two in the rest."}, "caution": "Some of these results are doubtful; see the notes after them.", "values": {"log_moment_slope_with_log_volume": 0.25, "hydrostatic_bulk_modulus_GPa": 12.1}, "structure": {"cell": {"a": 4.263, "c": 114.671}, "sites": [["Ba", "6c", 0, 0, 0.453], ["Sr", "6c", 0, 0, 0.0874], ["Sr", "6c", 0, 0, 0.1819], ["Sr", "6c", 0, 0, 0.3624], ["Ca", "3a", 0, 0, 0], ["Ca", "6c", 0, 0, 0.2753]], "relaxed_in": "r²SCAN", "starting_structure": "a calculated one from the Alexandria database"}, "ground_state": {"method": "r²SCAN", "program": "dft", "energy_above_hull_meV_per_atom": 27, "magnetic_order": "antiferromagnetic"}, "notes_on_the_results": {"notes": ["With 2% less and more volume (steps of 0.02 in ln V), and the shape and atoms relaxed, in the same magnetic order, the pressure changes by +0.25 and −0.24 GPa, which is a bulk modulus of 12.1 GPa. Each 1% of volume changes a by 0.34% and c by 0.33%.", "The integral of the spin density's size, which is 0.57 μB per atom, changes by −0.58% when squeezed and by +0.42% when stretched, so d ln m/d ln V is 0.25.", "Its elastic constants didn't settle whether the structure is mechanically stable, and these results are for it with its symmetry kept.", "The remaining notes are on the crystal's structure and ground state.", "DFT often gives a metal weak moments that the real one lacks, so this one's may not be real."]}, "run_times": {"this_property": ["r²SCAN relaxation in a fixed cell, 5 runs (22 atoms, 169 k-points, spin-polarised): from 98 s (1 step) to 10 min (2 steps) on 16 vCPUs, summing to 23 min."]}}